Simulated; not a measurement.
{"formula": "CuMg2GaS4", "space_group": "I-42m", "property": "point defect", "of": {"defect": "Ga on Mg's site"}, "method": {"name": "r²SCAN supercell at one k-point, searched from several starting structures in PBEsol, corrected for its size, and set against HSE06's band edges", "program": "VASP 6.6.1, with our DFT code for the band edges and the permittivity, and pydefect 0.10.1 for the correction", "known_error": "This sort of defect wasn't checked systematically, but donors' levels deeper than 0.1 eV were 0.4 eV from measured ones on average, and anion vacancies' 0.6 eV; formation energies were 0.5 eV off for Schottky and Frenkel pairs, nearly all in halides, and a like calculation of neutral oxygen vacancies was 0.8 eV off."}, "notes": ["Charges from +1 to −1 were calculated, in a supercell of 48 atoms whose images lie 10.3 Å apart. There, at one mean-value k-point, away from Γ, VASP relaxed eleven defect structures with PBEsol, and then, with r²SCAN, the best at each charge that the defect held. A relaxation stops, often at its first step in the second functional, once it is predicted to gain under 4 meV more in the first or 8 meV in the second, and that gain is counted. One that runs out of steps may have up to 50 meV left. The size correction (after Kumagai and Oba) uses a static permittivity of 7.5 to 7.7 by axis.", "The remaining notes are on the crystal's structure and ground state.", "r²SCAN puts Cu's and Ag's filled d levels too high, so such a compound's gap is typically 0.6 to 1.1 eV too narrow, and can close."], "caution": "Some of these results are doubtful; see the notes after them.", "structure": {"cell": {"a": 5.494, "c": 10.919}, "sites": [["Cu", "2a", 0, 0, 0], ["Mg", "4d", 0, 0.5, 0.25], ["Ga", "2b", 0, 0, 0.5], ["S", "8i", 0.2464, 0.2464, 0.384]], "relaxed_in": "r²SCAN", "starting_structure": "a calculated one, made by putting other elements into a structure from the Materials Project or the Crystallography Open Database and relaxing it with the learned potential PET-OMat"}, "values": {"host_band_gap_eV": 2.96, "stable_charges": null, "transition_levels": [{"charges": "+1/0", "above_valence_band_eV": null, "below_conduction_band_eV": null}, {"charges": "0/-1", "above_valence_band_eV": null, "below_conduction_band_eV": null}], "formation_energy_with_fermi_level_at_valence_band_top_eV": {"+1": -1.37, "0": null, "-1": 3.88}, "formation_energy_with_fermi_level_in_mid_gap_eV": null, "growth_for_these_energies": {"favours_the_defect": "most", "chemical_potentials_from_elements_at_0_K_eV": {"Ga": -0.3, "Mg": -2.1}, "in_equilibrium_with": ["the phases into which the crystal would decompose, in its place", "solid MgS from the Materials Project", "solid GaS from the Materials Project"]}, "opposite_growth": {"chemical_potentials_from_elements_at_0_K_eV": {"Ga": -1.55, "Mg": -2.71}, "in_equilibrium_with": ["the phases into which the crystal would decompose, in its place", "solid MgS from the Materials Project", "solid CuGaS₂ from the Materials Project", "solid Cu₂GaS₃ from Alexandria"], "adds_to_formation_energy_eV": 0.64}, "unpaired_electrons": {"+1": 0, "0": 1, "-1": 0}}, "ground_state": {"method": "r²SCAN", "program": "our DFT code", "energy_above_hull_meV_per_atom": 38, "magnetic_order": "none"}, "notes_on_the_results": {"notes": ["Aligned by the mean electrostatic potential, HSE06's valence-band top lies 0.77 eV below r²SCAN's, and its conduction-band bottom 0.13 eV above r²SCAN's, whose gap is 2.06 eV with the supercell's settings. Unless it is said below, a deep level stays put while those edges move, so its depth changes by that edge's shift.", "The charges' crossing (+1/−1) lies 2.62 eV above the valence-band top.", "At a charge of +1, it has 4 S at 2.32 Å, where Mg had 4 S at 2.43 Å. At a charge of −1, it has 3 S at 2.42 to 2.63 Å, 1 Mg at 2.73 Å and 1 Cu at 2.76 Å, where Mg had 4 S at 2.43 Å (of which 1 S is now 3.64 Å away), and lies 1.4 Å off the site. At a charge of 0 the defect has the localised electron. 37% of its orbital is on one Ga, with 44% in all on four S nearby. The Ga's 4 bonds to S, of 2.32 Å, lengthen by 0.16 Å.", "These energies put the crystal 38 meV per atom above its competing phases of other formulas, so it is taken as level with them, which narrows the chemical potentials' range or fixes them.", "The following capture's numbers are only for information, and aren't settled, since the energy of one of its two charges isn't. At a charge of 0 the defect can capture a hole from the valence-band top, which frees 2.36 eV. The atoms then move, by 2.8 amu^½ Å in mass-weighted distance, and give 0.72 eV to phonons, so the emission peaks at 1.64 eV. Of that relaxation, 0.12 eV is the correction for the cell's size, mostly for the ions' polarisation beyond it. The motion and its forces are only those within the cell. By the forces that set off that motion, the phonons' mean energy is 32 meV, and so the Huang–Rhys factor is 23. That makes the band 0.36 eV wide at half its height in the cold, and 0.48 eV at 300 K. The two states' parabolas cross 0.93 eV up, which is the classical barrier to capture without light. Any error in HSE06's gap passes into these energies.", "At a charge of 0 the electron is loosely trapped. In our tests such ones came out up to 1.1 eV deeper than in HSE06, so that charge's energy and levels aren't settled. That charge may be the lowest in mid-gap, so the energy there isn't settled.", "These numbers aren't settled, and are only for information. The charges that came out stable are +1, 0 and −1. With the Fermi level at the valence-band top, the formation energy came out at 0.99 eV at a charge of 0. A localised carrier's energy is from an orbital of the distorted cell without it, and moves with its band edge from r²SCAN to HSE06. Counted from the valence-band top, the runs put the level (+1/0) at 2.36 eV and the level (0/−1) at 2.89 eV. In mid-gap the formation energy came out at 0.11 eV.", "With the Fermi level less than 1.37 eV above the valence-band top its energy is below zero, so it would form until it had pushed the Fermi level back.", "Only the nearest neighbours are listed, so longer bonds may be left out. HSE06 often makes so wide a gap too narrow, by a few tenths of an eV or, in the widest, by over 2 eV, so levels may lie further from one edge or both than is given, and one just inside the true gap may be missed. The edges' error also passes into the formation energies of charged states, and of those with a shallow or localised carrier."]}, "run_times": {"this_property": ["Our DFT code, r²SCAN single point (8 atoms, 75 k-points): 9 s on 4 vCPUs (Intel Xeon Platinum 8124M).", "Our DFT code, HSE06 single point with band energies (8 atoms, 75 k-points, bands at 2 k-points): 36 s on 16 vCPUs (AMD EPYC).", "Our DFT code, r²SCAN single point with band energies (8 atoms, 147 k-points, bands at 4 k-points): 6 s on 4 vCPUs (Intel Xeon 6975P-C).", "Our DFT code, r²SCAN DFPT Γ-point phonons, permittivity and Born charges with their ground state (8 atoms, 5×5×5 k-mesh, further k-points of its own for the field's response): 28 s on 16 vCPUs (AMD EPYC).", "pydefect, finite-size charge corrections, 18 runs: 2 to 3 s each on 4 vCPUs (AMD EPYC), summing to 47 s.", "Its runs, timed or not, include those on the perfect crystal, and any on an element, but not those behind its hull of competing phases."]}}